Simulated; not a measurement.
{"formula": "CaGd4O7", "space_group": "P-1", "property": "orbital make-up of the electronic states", "method": {"name": "r²SCAN, with Löwdin's projections of the states", "program": "our DFT code", "known_error": "In our tests on 61 crystals, our DFT code and VASP agreed within 0.05 eV on a centre and 1 point on a share nine times in ten, but another choice of orbitals often changes a share by 10 to 60% of itself, and typically moves a centre by 0.1 eV, or by 0.3 for an early metal's d and 0.7 for a metal's p."}, "notes": ["Our DFT code projects the states on free atoms' orbitals, made orthogonal by Löwdin's method, and our own script averages over energy, so counts and shares are approximate.", "A shell's centre is the mean energy of the middle 80% of its filled states, over all its element's atoms, and its marks are the means around their 10% and 90% points. Its count includes its share of the bonds, so a formally empty shell has one too.", "What a shell has below the lowest energy that is counted, as in the 2s bands of N, O and F, is left out, so its count can be short.", "r²SCAN puts Gd's filled 4f states about 3 eV too high, and its empty ones too low.", "Energies are from the valence-band top, and states are counted down to −12 eV. A shell may have gaps between its marks, so its centre is a mean and needn't be a level. Weight in a distant band can pull a mark far out, and the centre too.", "The shares of the highest filled and the lowest empty state are means over any states that are degenerate with them. Those within 0.3 eV can differ, since a flatter band nearby can outweigh that state.", "The rest of the states lies in shells that aren't named, such as most elements' outer s, or in no orbital, as between the atoms. At the lowest empty state it is so large that the named shells are a poor description. Most metals' empty p shells aren't projected on, so their neighbours' counts and shares take in part of that weight.", "The empty d shell of Ca is projected on for the shares, and not for the counts.", "The d shells of Ca and Gd are wide enough to take in part of the neighbours' states, so their weight in the filled states can be too high.", "These states are calculated without spin–orbit coupling, which would split Gd 4f.", "The remaining notes are on the crystal's structure and ground state.", "The gap in r²SCAN is typically 20 to 30% too narrow, by our tests.", "r²SCAN can choose the wrong magnetic order, or give one to a crystal that really has none."], "caution": "The crystal's structure or ground state is in some doubt; see the notes after the results.", "values": {"filled_shells": {"Gd 5d": {"electrons_per_atom": 1.2, "centre_eV": -2.12, "lower_mark_eV": -3.0, "upper_mark_eV": -1.0}, "Gd 4f": {"electrons_per_atom": 7.1, "centre_eV": -2.09, "lower_mark_eV": -2.5, "upper_mark_eV": -1.3}, "O 2p": {"electrons_per_atom": 4.9, "centre_eV": -1.56, "lower_mark_eV": -2.8, "upper_mark_eV": -0.4}}, "shares_within_0.3_eV_of_the_valence_band_top_percent": {"O 2p": 83, "Gd 4f": 11, "Gd 5d": 2, "Ca 3d": 1, "the rest": 3}, "shares_within_0.3_eV_of_the_conduction_band_bottom_percent": {"Gd 5d": 42, "Gd 4f": 34, "O 2p": 8, "Ca 3d": 2, "the rest": 13}, "shares_of_the_highest_filled_state_percent": {"O 2p": 83, "Gd 4f": 13, "Gd 5d": 1, "the rest": 3}, "shares_of_the_lowest_empty_state_percent": {"Gd 4f": 25, "Gd 5d": 19, "O 2p": 4, "Ca 3d": 2, "the rest": 51}, "other_spins_edge_below_the_valence_band_top_eV": 0.06, "other_spins_edge_above_the_conduction_band_bottom_eV": 0.04, "top_and_bottom_have_opposite_spins": true}, "structure": {"cell": {"a": 7.196, "b": 9.155, "c": 11.588, "alpha": 72.28, "beta": 80.93, "gamma": 89.94}, "sites": [["Ca", "2i", 0.1108, 0.3251, 0.0625], ["Ca", "2i", 0.2894, 0.068, 0.3404], ["Gd", "2i", 0.0195, 0.7168, 0.4281], ["Gd", "2i", 0.0924, 0.8681, 0.1245], ["Gd", "2i", 0.1875, 0.504, 0.7394], ["Gd", "2i", 0.2109, 0.9357, 0.6552], ["Gd", "2i", 0.3086, 0.4917, 0.2628], ["Gd", "2i", 0.3905, 0.6738, 0.9382], ["Gd", "2i", 0.4055, 0.1326, 0.8735], ["Gd", "2i", 0.4835, 0.2844, 0.571], ["O", "2i", 0.0268, 0.4744, 0.3858], ["O", "2i", 0.0496, 0.9735, 0.2837], ["O", "2i", 0.1075, 0.5863, 0.101], ["O", "2i", 0.1271, 0.1164, 0.9984], ["O", "2i", 0.1771, 0.7107, 0.8104], ["O", "2i", 0.194, 0.2641, 0.73], ["O", "2i", 0.2474, 0.8178, 0.5074], ["O", "2i", 0.2509, 0.1795, 0.4972], ["O", "2i", 0.3088, 0.7356, 0.2727], ["O", "2i", 0.3344, 0.2919, 0.1873], ["O", "2i", 0.3775, 0.8814, 0.9992], ["O", "2i", 0.4061, 0.4203, 0.9021], ["O", "2i", 0.4408, 0.0237, 0.7175], ["O", "2i", 0.4689, 0.5253, 0.6148]], "relaxed_in": "r²SCAN", "starting_structure": "a calculated one from the Materials Project"}, "ground_state": {"method": "r²SCAN", "program": "our DFT code", "energy_above_hull_meV_per_atom": 38, "magnetic_order": "ferrimagnetic", "kind_of_order_is_decided_in_this_method": false}, "notes_on_the_results": {"notes": ["The remaining notes are on the crystal's structure and ground state.", "The magnetic order is undecided, since the lowest states are too close to rank with confidence."]}, "run_times": {"this_property": ["Our DFT code, r²SCAN single point with density of states, 2 runs (48 atoms, 36 k-points, 280-point k-mesh for the density of states, spin-polarised): 34 to 57 min each on 16 vCPUs (AMD EPYC).", "Of these, the runs added for the analysis of the shells (methods run: r²SCAN) used 15 vCPU-hours.", "Of these, the runs added for the analysis of the band edges (methods run: r²SCAN) used 8.9 vCPU-hours.", "A calculation may also rest on runs that weren't added for it."]}}